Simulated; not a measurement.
{"formula": "Y2InSi2", "space_group": "Pbam", "property": "electric field gradients and quadrupole couplings", "method": {"name": "r²SCAN", "program": "dft", "known_error": "In our tests on 74 crystals, 83 quadrupole couplings of various elements lay typically 10% from the measured ones, and within 25% four times in five, though small ones can be far off."}, "notes": ["The gradients are for atoms at rest. Vzz is the tensor's principal value of largest size. A coupling is the size of eQVzz/h, for the isotope's tabulated quadrupole moment Q (Stone, IAEA, INDC(NDS)-0833, 2021). A site's number counts its element's sites in the structure's order.", "Spin–orbit coupling is left out, which can move the gradients at and beside In. In our tests it moved some heavy elements' by next to nothing, and Bi's in Bi₂Se₃ by over half."], "caution": "Some of these results are doubtful; see the notes after them.", "values": {"sites": {"Y1": {"Vzz_1e21_V_per_m2": 6.07, "asymmetry": 0.57}, "Y2": {"Vzz_1e21_V_per_m2": -2.02, "asymmetry": 0.86}, "In": {"Vzz_1e21_V_per_m2": -7.67, "asymmetry": 0.38, "Vzz_axis": "along c", "isotope": "115In", "quadrupole_coupling_size_MHz": 143, "highest_NQR_line_MHz": 23.6}, "Si1": {"Vzz_1e21_V_per_m2": -2.85, "asymmetry": 0.33}, "Si2": {"Vzz_1e21_V_per_m2": -3.85, "asymmetry": 0.2}}}, "structure": {"cell": {"a": 7.348, "b": 14.257, "c": 4.2}, "sites": [["Y", "4g", 0.1041, 0.2187, 0], ["Y", "4g", 0.2415, 0.9649, 0], ["In", "4h", 0.0631, 0.6184, 0.5], ["Si", "4h", 0.0547, 0.0776, 0.5], ["Si", "4h", 0.1864, 0.8128, 0.5]], "relaxed_in": "r²SCAN", "starting_structure": "a guess, made by putting other elements into another crystal's structure, and relaxing or resizing it with learned potentials"}, "ground_state": {"method": "r²SCAN", "program": "dft", "energy_above_hull_meV_per_atom": 12, "magnetic_order": "none"}, "notes_on_the_results": {"notes": ["By Löwdin's projections, In's p orbital along the axis of Vzz holds 0.86 electrons, and the two across it 0.66 each on average. These counts move charge from anions to cations, so they compare only between sites with like neighbours, and to about 0.03 electron. In our tests such counts followed large changes of a gradient, but not always those of about 10%.", "At Y1, Y2, Si1 and Si2, a coarser mesh of k-points may change the gradient by up to a quarter, or by 0.04 × 10²¹ V/m² where it is small.", "Where the asymmetry is near 1, Vzz's sign and axis say little.", "The remaining notes are on the crystal's structure and ground state.", "Learned potentials relaxed some other structures of this formula and put them higher, and DFT didn't calculate them, so one may still be lower."]}, "run_times": {"this_property": ["r²SCAN single point with electric field gradients, 2 runs (20 atoms): 10 s (216 k-points) and 19 s (462 k-points) on 16 vCPUs (AMD EPYC).", "r²SCAN single point (20 atoms, 216 k-points): 23 s on 16 vCPUs (AMD EPYC).", "Together these used 14 vCPU-minutes."]}}